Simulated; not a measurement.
{"formula": "C10H16N6NiO6", "space_group": "P2_1/c", "property": "Bader charges", "method": {"name": "r²SCAN+rVV10, with Bader's analysis of the density", "program": "our DFT code", "known_error": "In our tests on over 100 crystals, our DFT code's and VASP's mean charges of an element differed by 0.01 e in the median, and by about 0.3 e at most, in perchlorates, where our DFT code's match a calculation with all the electrons."}, "notes": ["Sites are numbered by element in the order of the structure's list, and are given only where an element's atoms differ by 0.05 e or more.", "A Bader charge is not an oxidation state: in a salt it's usually smaller, and in an alloy it also counts how the atoms share the space.", "Our own script averages the atoms' charges, and gives any maximum of the density on a bond between two like atoms of a non-metal or metalloid to those atoms.", "The remaining notes are on the crystal's structure and ground state.", "Without a U, the gap in r²SCAN+rVV10 of a compound with moments on an open d shell can be several times too narrow.", "r²SCAN+rVV10 can choose the wrong magnetic order, or give one to a crystal that really has none."], "caution": "The crystal's structure or ground state is in some doubt; see the notes after the results.", "structure": {"cell": {"a": 5.242, "b": 15.88, "c": 8.907, "beta": 99.46}, "sites": [["Ni", "2a", 0, 0, 0], ["C", "4e", 0.0489, 0.1772, 0.031], ["C", "4e", 0.1257, 0.2382, 0.5206], ["C", "4e", 0.1381, 0.6504, 0.374], ["C", "4e", 0.2683, 0.5455, 0.826], ["C", "4e", 0.4113, 0.6902, 0.2018], ["O", "4e", 0.24, 0.7133, 0.3061], ["O", "4e", 0.3196, 0.5193, 0.6789], ["O", "4e", 0.333, 0.1311, 0.8861], ["N", "4e", 0.1548, 0.115, 0.9622], ["N", "4e", 0.1838, 0.5713, 0.3641], ["N", "4e", 0.1891, 0.1691, 0.5077], ["H", "4e", 0.1262, 0.5963, 0.8148], ["H", "4e", 0.193, 0.0088, 0.3792], ["H", "4e", 0.3247, 0.555, 0.3038], ["H", "4e", 0.304, 0.6556, 0.1059], ["H", "4e", 0.4481, 0.567, 0.8948], ["H", "4e", 0.4462, 0.5593, 0.6475], ["H", "4e", 0.4296, 0.1518, 0.2412], ["H", "4e", 0.485, 0.7491, 0.1643]], "relaxed_in": "r²SCAN+rVV10", "starting_structure": "a measured one from the Crystallography Open Database"}, "values": {"mean_charges_e": {"Ni": 1.27, "C": 0.76, "O": -0.98, "N": -1.0, "H": 0.18}, "charges_of_unlike_sites_e": {"C1": 0.64, "C2": 0.95, "C3": 1.43, "C4": 0.42, "C5": 0.38, "O1": -1.16, "O2": -1.18, "O3": -0.6, "N1": -0.41, "N2": -1.32, "N3": -1.26, "H1": 0.05, "H2": 0.05, "H3": 0.44, "H4": 0.06, "H5": 0.06, "H6": 0.64, "H7": 0.05, "H8": 0.12}, "mean_basin_volumes_Å3": {"Ni": 9.0, "C": 8.4, "O": 14.7, "N": 15.5, "H": 5.3}}, "ground_state": {"method": "r²SCAN+rVV10", "program": "our DFT code", "energy_above_hull_meV_per_atom": 352, "magnetic_order": "ferromagnetic", "kind_of_order_is_decided_in_this_method": false}, "notes_on_the_results": {"notes": ["The remaining notes are on the crystal's structure and ground state.", "The magnetic order is undecided, since the lowest states are too close to rank with confidence."]}, "run_times": {"this_property": ["Our DFT code, r²SCAN+rVV10 single point with Bader charges (78 atoms, 64 k-points, spin-polarised): 3.4 min on 16 vCPUs (Intel Xeon)."]}}